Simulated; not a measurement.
{"material": "amorphous AlNbO₄ on 4H-SiC", "family": "amorphous insulators on GaN and silicon carbide", "design": {"channel": "4H-SiC", "host": "Nb", "guest": "Al", "share": 0.5, "nitrogen": 0}, "what": "one periodic stack of amorphous AlNbO₄ and 4H-SiC(0001), with two interfaces", "formula": "Al17Nb17C120H24O80Si120", "method": "Quenched from the melt with the learned potential PET-MAD, and partly relaxed in r²SCAN with the channel's inner planes held. The barriers use this stack's line-up, HSE06 edges for the channel, and dielectric-dependent PBE0 edges for the vibrating glass. The channel is two mirrored halves, whose backs are capped with hydrogen and face each other across a gap.", "check_against_measurements": {"summary": "Barriers for holes were compared with 18 photoemission values from three groups, mostly of simple oxides on GaN. A change of insulator within one group's values was 0.63 eV off, against 1.03 eV for predicting no change, but among the metal oxides alone it was hardly better than predicting no change. Barriers for electrons failed the same check (1.6 eV off, no better than no change), and oxynitrides, the interface's own dipole and the other properties are unchecked.", "properties": {"barrier for holes": {"bar": "missed, with an error in a change of 0.63 eV, where 0.5 was allowed and predicting no change gives 1.03", "least_change_taken_as_resolved": "0.65 eV"}}, "failed": {"barrier for electrons": "an error in a change of 1.63 eV, against a bar of 0.50 and 1.60 for predicting no change"}}, "known_limit": "Against 12 measured cases on GaN and SiC, ten of this method's conduction edges were within about 0.8 eV, as often high as low. MgO's was about 3 eV too low, and that of an oxide of Al and Ti 1.5 eV too high. So a change in the barrier for electrons between insulators was no better than predicting none.", "caveats": ["By our own rule, a cell is partly crystallised if its cations' strongest Bragg peak is over half a perfect crystal's. Glassy ones have 0.15 to 0.4 of it, and some lie between.", "The hybrid's gaps of these glasses can miss those of real films by about 2 eV either way. Silica's is 9.9 eV against a measured 8.9 (Afanas'ev and Stesmans, 2000), and MgO's barriers on GaN are 2.3 eV for holes and 0.1 for electrons, against a measured 1.2 and 2.8 (Supardan and colleagues, 2019)."], "against_photoemission": "This very pair wasn't compared. In the check's Al₂O₃ on 4H-SiC, the insulator's conduction edge over the channel's valence edge is 0.82 eV below one group's measured value, and the barrier for holes is 0.71 eV above one group's measured value. In the check's Al₂Hf₂O₇ on 4H-SiC, the insulator's conduction edge over the channel's valence edge is 0.24 eV below one group's measured value, and the barrier for holes is 1.01 eV above one group's measured value. This design may miss by another amount.", "quench_ps": 13.8, "partly_crystallised": false, "strongest_bragg_peak_of_the_cations": 0.251, "barriers_ev": {"electrons": -0.099, "holes": 2.831}, "r2scan_gap_at_one_k_point_ev": 0.3, "largest_force_left_ev_angstrom": 0.066, "structure_from_learned_potential": {"lattice_angstrom": [[9.228, 5.328, 0.0], [-9.228, 5.328, 0.0], [0.0, 0.0, 46.613]], "sites_fractional": [["Si", 0.9986, 0.5046, 0.5876], ["Si", 0.1682, 0.8347, 0.5872], ["Si", 0.999, 0.0042, 0.5884], ["Si", 0.1653, 0.3356, 0.586], ["Si", 0.3334, 0.6719, 0.5878], ["Si", 0.3309, 0.1756, 0.5893], ["Si", 0.5019, 0.5082, 0.5867], ["Si", 0.6667, 0.8354, 0.5881], ["Si", 0.4989, 0.0038, 0.5881], ["Si", 0.6667, 0.3335, 0.5877], ["Si", 0.8374, 0.6694, 0.5881], ["Si", 0.8301, 0.1652, 0.5885], ["C", 0.1674, 0.6689, 0.5738], ["C", 0.3331, 0.006, 0.5755], ["C", 0.1654, 0.1684, 0.5738], ["C", 0.3334, 0.5052, 0.5739], ["C", 0.5005, 0.8374, 0.5747], ["C", 0.5006, 0.3378, 0.5753], ["C", 0.6708, 0.6714, 0.5744], ["C", 0.832, 0.0005, 0.574], ["C", 0.6649, 0.1672, 0.5744], ["C", 0.8309, 0.5005, 0.5741], ["C", 0.0026, 0.8374, 0.5749], ["C", 0.9967, 0.3352, 0.575], ["Si", 0.1668, 0.6668, 0.5337], ["Si", 0.3332, 0.0013, 0.5343], ["Si", 0.1663, 0.1663, 0.5338], ["Si", 0.3333, 0.5012, 0.5337], ["Si", 0.5003, 0.8344, 0.534], ["Si", 0.5, 0.3339, 0.5343], ["Si", 0.6679, 0.6678, 0.5339], ["Si", 0.833, 0.9999, 0.534], ["Si", 0.6663, 0.1663, 0.534], ["Si", 0.8326, 0.4998, 0.5339], ["Si", 0.0004, 0.8342, 0.5342], ["Si", 0.9989, 0.3334, 0.5342], ["C", 0.1667, 0.5, 0.5205], ["C", 0.3333, 0.8333, 0.5205], ["C", 0.1667, 1.0, 0.5205], ["C", 0.3333, 0.3333, 0.5205], ["C", 0.5, 0.6667, 0.5205], ["C", 0.5, 0.1667, 0.5205], ["C", 0.6667, 0.5, 0.5205], ["C", 0.8333, 0.8333, 0.5205], ["C", 0.6667, 1.0, 0.5205], ["C", 0.8333, 0.3333, 0.5205], ["C", 0.0, 0.6667, 0.5205], ["C", 0.0, 0.1667, 0.5205], ["Si", 0.1667, 0.5, 0.4799], ["Si", 0.3333, 0.8333, 0.4799], ["Si", 0.1667, 1.0, 0.4799], ["Si", 0.3333, 0.3333, 0.4799], ["Si", 0.5, 0.6667, 0.4799], ["Si", 0.5, 0.1667, 0.4799], ["Si", 0.6667, 0.5, 0.4799], ["Si", 0.8333, 0.8333, 0.4799], ["Si", 0.6667, 1.0, 0.4799], ["Si", 0.8333, 0.3333, 0.4799], ["Si", 0.0, 0.6667, 0.4799], ["Si", 0.0, 0.1667, 0.4799], ["C", 0.1667, 0.6667, 0.4663], ["C", 0.3333, 0.0, 0.4663], ["C", 0.1667, 0.1667, 0.4663], ["C", 0.3333, 0.5, 0.4663], ["C", 0.5, 0.8333, 0.4663], ["C", 0.5, 0.3333, 0.4663], ["C", 0.6667, 0.6667, 0.4663], ["C", 0.8333, 0.0, 0.4663], ["C", 0.6667, 0.1667, 0.4663], ["C", 0.8333, 0.5, 0.4663], ["C", 0.0, 0.8333, 0.4663], ["C", 0.0, 0.3333, 0.4663], ["Si", 0.1667, 0.6667, 0.4258], ["Si", 0.3333, 0.0, 0.4258], ["Si", 0.1667, 0.1667, 0.4258], ["Si", 0.3333, 0.5, 0.4258], ["Si", 0.5, 0.8333, 0.4258], ["Si", 0.5, 0.3333, 0.4258], ["Si", 0.6667, 0.6667, 0.4258], ["Si", 0.8333, 0.0, 0.4258], ["Si", 0.6667, 0.1667, 0.4258], ["Si", 0.8333, 0.5, 0.4258], ["Si", 0.0, 0.8333, 0.4258], ["Si", 0.0, 0.3333, 0.4258], ["C", 1.0, 0.5, 0.4125], ["C", 0.1667, 0.8333, 0.4125], ["C", 0.0, 0.0, 0.4125], ["C", 0.1667, 0.3333, 0.4125], ["C", 0.3333, 0.6667, 0.4125], ["C", 0.3333, 0.1667, 0.4125], ["C", 0.5, 0.5, 0.4125], ["C", 0.6667, 0.8333, 0.4125], ["C", 0.5, 1.0, 0.4125], ["C", 0.6667, 0.3333, 0.4125], ["C", 0.8333, 0.6667, 0.4125], ["C", 0.8333, 0.1667, 0.4125], ["Si", 1.0, 0.5, 0.3718], ["Si", 0.1667, 0.8333, 0.3718], ["Si", 0.0, 0.0, 0.3718], ["Si", 0.1667, 0.3333, 0.3718], ["Si", 0.3333, 0.6667, 0.3718], ["Si", 0.3333, 0.1667, 0.3718], ["Si", 0.5, 0.5, 0.3718], ["Si", 0.6667, 0.8333, 0.3718], ["Si", 0.5, 1.0, 0.3718], ["Si", 0.6667, 0.3333, 0.3718], ["Si", 0.8333, 0.6667, 0.3718], ["Si", 0.8333, 0.1667, 0.3718], ["C", 0.1667, 0.6667, 0.3583], ["C", 0.3333, 0.0, 0.3583], ["C", 0.1667, 0.1667, 0.3583], ["C", 0.3333, 0.5, 0.3583], ["C", 0.5, 0.8333, 0.3583], ["C", 0.5, 0.3333, 0.3583], ["C", 0.6667, 0.6667, 0.3583], ["C", 0.8333, 0.0, 0.3583], ["C", 0.6667, 0.1667, 0.3583], ["C", 0.8333, 0.5, 0.3583], ["C", 0.0, 0.8333, 0.3583], ["C", 0.0, 0.3333, 0.3583], ["H", 0.1667, 0.6667, 0.3354], ["H", 0.3333, 0.0, 0.3354], ["H", 0.1667, 0.1667, 0.3354], ["H", 0.3333, 0.5, 0.3354], ["H", 0.5, 0.8333, 0.3354], ["H", 0.5, 0.3333, 0.3354], ["H", 0.6667, 0.6667, 0.3354], ["H", 0.8333, 0.0, 0.3354], ["H", 0.6667, 0.1667, 0.3354], ["H", 0.8333, 0.5, 0.3354], ["H", 0.0, 0.8333, 0.3354], ["H", 0.0, 0.3333, 0.3354], ["Si", 0.0006, 0.5061, 0.0007], ["Si", 0.1635, 0.8403, 0.9978], ["Si", 0.001, 0.0027, 0.9997], ["Si", 0.1624, 0.3338, 0.0002], ["Si", 0.3271, 0.6705, 0.0013], ["Si", 0.3355, 0.172, 0.0007], ["Si", 0.5003, 0.51, 0.9987], ["Si", 0.6697, 0.8396, 0.9998], ["Si", 0.4995, 0.0072, 0.9983], ["Si", 0.6705, 0.3372, 0.9991], ["Si", 0.8267, 0.663, 0.9981], ["Si", 0.8355, 0.169, 0.0017], ["C", 0.1641, 0.6743, 0.0138], ["C", 0.3338, 0.0037, 0.0131], ["C", 0.1678, 0.1694, 0.0138], ["C", 0.3316, 0.5019, 0.0131], ["C", 0.5009, 0.8397, 0.0122], ["C", 0.5037, 0.3411, 0.0117], ["C", 0.6656, 0.671, 0.0131], ["C", 0.8352, 0.0026, 0.014], ["C", 0.6667, 0.1696, 0.0129], ["C", 0.8313, 0.5014, 0.0137], ["C", 0.9945, 0.8324, 0.0124], ["C", 0.9998, 0.3375, 0.0144], ["Si", 0.1659, 0.6685, 0.0539], ["Si", 0.3332, 1.0, 0.0536], ["Si", 0.1668, 0.1669, 0.054], ["Si", 0.3332, 0.4999, 0.0538], ["Si", 0.5004, 0.8351, 0.0534], ["Si", 0.501, 0.3352, 0.0534], ["Si", 0.6667, 0.6675, 0.0537], ["Si", 0.8338, 0.9999, 0.0542], ["Si", 0.6663, 0.1672, 0.0538], ["Si", 0.8328, 0.5003, 0.0539], ["Si", 0.9988, 0.8326, 0.0532], ["Si", 0.0002, 0.3342, 0.0543], ["C", 0.1667, 0.5, 0.0674], ["C", 0.3333, 0.8333, 0.0674], ["C", 0.1667, 1.0, 0.0674], ["C", 0.3333, 0.3333, 0.0674], ["C", 0.5, 0.6667, 0.0674], ["C", 0.5, 0.1667, 0.0674], ["C", 0.6667, 0.5, 0.0674], ["C", 0.8333, 0.8333, 0.0674], ["C", 0.6667, 1.0, 0.0674], ["C", 0.8333, 0.3333, 0.0674], ["C", 0.0, 0.6667, 0.0674], ["C", 0.0, 0.1667, 0.0674], ["Si", 0.1667, 0.5, 0.108], ["Si", 0.3333, 0.8333, 0.108], ["Si", 0.1667, 1.0, 0.108], ["Si", 0.3333, 0.3333, 0.108], ["Si", 0.5, 0.6667, 0.108], ["Si", 0.5, 0.1667, 0.108], ["Si", 0.6667, 0.5, 0.108], ["Si", 0.8333, 0.8333, 0.108], ["Si", 0.6667, 1.0, 0.108], ["Si", 0.8333, 0.3333, 0.108], ["Si", 0.0, 0.6667, 0.108], ["Si", 0.0, 0.1667, 0.108], ["C", 0.1667, 0.6667, 0.1216], ["C", 0.3333, 0.0, 0.1216], ["C", 0.1667, 0.1667, 0.1216], ["C", 0.3333, 0.5, 0.1216], ["C", 0.5, 0.8333, 0.1216], ["C", 0.5, 0.3333, 0.1216], ["C", 0.6667, 0.6667, 0.1216], ["C", 0.8333, 0.0, 0.1216], ["C", 0.6667, 0.1667, 0.1216], ["C", 0.8333, 0.5, 0.1216], ["C", 0.0, 0.8333, 0.1216], ["C", 0.0, 0.3333, 0.1216], ["Si", 0.1667, 0.6667, 0.1621], ["Si", 0.3333, 0.0, 0.1621], ["Si", 0.1667, 0.1667, 0.1621], ["Si", 0.3333, 0.5, 0.1621], ["Si", 0.5, 0.8333, 0.1621], ["Si", 0.5, 0.3333, 0.1621], ["Si", 0.6667, 0.6667, 0.1621], ["Si", 0.8333, 0.0, 0.1621], ["Si", 0.6667, 0.1667, 0.1621], ["Si", 0.8333, 0.5, 0.1621], ["Si", 0.0, 0.8333, 0.1621], ["Si", 0.0, 0.3333, 0.1621], ["C", 1.0, 0.5, 0.1754], ["C", 0.1667, 0.8333, 0.1754], ["C", 0.0, 0.0, 0.1754], ["C", 0.1667, 0.3333, 0.1754], ["C", 0.3333, 0.6667, 0.1754], ["C", 0.3333, 0.1667, 0.1754], ["C", 0.5, 0.5, 0.1754], ["C", 0.6667, 0.8333, 0.1754], ["C", 0.5, 1.0, 0.1754], ["C", 0.6667, 0.3333, 0.1754], ["C", 0.8333, 0.6667, 0.1754], ["C", 0.8333, 0.1667, 0.1754], ["Si", 1.0, 0.5, 0.2161], ["Si", 0.1667, 0.8333, 0.2161], ["Si", 0.0, 0.0, 0.2161], ["Si", 0.1667, 0.3333, 0.2161], ["Si", 0.3333, 0.6667, 0.2161], ["Si", 0.3333, 0.1667, 0.2161], ["Si", 0.5, 0.5, 0.2161], ["Si", 0.6667, 0.8333, 0.2161], ["Si", 0.5, 1.0, 0.2161], ["Si", 0.6667, 0.3333, 0.2161], ["Si", 0.8333, 0.6667, 0.2161], ["Si", 0.8333, 0.1667, 0.2161], ["C", 0.1667, 0.6667, 0.2296], ["C", 0.3333, 0.0, 0.2296], ["C", 0.1667, 0.1667, 0.2296], ["C", 0.3333, 0.5, 0.2296], ["C", 0.5, 0.8333, 0.2296], ["C", 0.5, 0.3333, 0.2296], ["C", 0.6667, 0.6667, 0.2296], ["C", 0.8333, 0.0, 0.2296], ["C", 0.6667, 0.1667, 0.2296], ["C", 0.8333, 0.5, 0.2296], ["C", 0.0, 0.8333, 0.2296], ["C", 0.0, 0.3333, 0.2296], ["H", 0.1667, 0.6667, 0.2525], ["H", 0.3333, 0.0, 0.2525], ["H", 0.1667, 0.1667, 0.2525], ["H", 0.3333, 0.5, 0.2525], ["H", 0.5, 0.8333, 0.2525], ["H", 0.5, 0.3333, 0.2525], ["H", 0.6667, 0.6667, 0.2525], ["H", 0.8333, 0.0, 0.2525], ["H", 0.6667, 0.1667, 0.2525], ["H", 0.8333, 0.5, 0.2525], ["H", 0.0, 0.8333, 0.2525], ["H", 0.0, 0.3333, 0.2525], ["Al", 0.2476, 0.8539, 0.7627], ["O", 0.8607, 0.6741, 0.6227], ["O", 0.1122, 0.3126, 0.8833], ["O", 0.1764, 0.8212, 0.6229], ["O", 0.6856, 0.3975, 0.7815], ["Al", 0.6939, 0.5637, 0.6897], ["Nb", 0.304, 0.3332, 0.9047], ["O", 0.9943, 0.5084, 0.9663], ["O", 0.03, 0.5392, 0.6733], ["O", 0.6503, 0.9577, 0.8913], ["O", 0.9205, 0.3203, 0.9224], ["O", 0.8269, 0.2909, 0.8649], ["Nb", 0.123, 0.2055, 0.7478], ["O", 0.4863, 0.7586, 0.9222], ["O", 0.9606, 0.2064, 0.7213], ["O", 0.1613, 0.5048, 0.7181], ["Nb", 0.3435, 0.8676, 0.6521], ["O", 0.2577, 0.9558, 0.7265], ["O", 0.5904, 0.1891, 0.8264], ["O", 0.9115, 0.4318, 0.7375], ["O", 0.6918, 0.517, 0.7255], ["O", 0.0758, 0.2896, 0.6703], ["O", 0.6649, 0.3132, 0.623], ["O", 0.14, 0.3198, 0.9655], ["O", 0.1465, 0.5453, 0.8422], ["Al", 0.8271, 0.9979, 0.6393], ["O", 0.1677, 0.8409, 0.6739], ["O", 0.3128, 0.0392, 0.9192], ["O", 0.1591, 0.1598, 0.9216], ["O", 0.8166, 0.9864, 0.6751], ["O", 0.631, 0.6915, 0.8361], ["Al", 0.1731, 0.0248, 0.9468], ["Nb", 0.6283, 0.975, 0.7635], ["Nb", 0.0099, 0.3777, 0.6953], ["O", 0.8722, 0.664, 0.6781], ["Al", 0.2416, 0.2343, 0.814], ["O", 0.9081, 0.9038, 0.8129], ["Nb", 0.6843, 0.8479, 0.9235], ["O", 0.7358, 0.0199, 0.8368], ["O", 0.4149, 0.769, 0.6719], ["Al", 0.6651, 0.5354, 0.9367], ["O", 0.4833, 0.0021, 0.6243], ["Al", 0.8719, 0.0222, 0.7093], ["O", 0.1159, 0.3567, 0.7673], ["O", 0.3377, 0.1695, 0.9651], ["Al", 0.738, 0.2946, 0.8041], ["O", 0.7976, 0.6309, 0.964], ["O", 0.212, 0.1177, 0.6768], ["Al", 0.7329, 0.8677, 0.8214], ["Al", 0.4032, 0.0519, 0.8255], ["Al", 0.7339, 0.3702, 0.8842], ["O", 0.5055, 0.0372, 0.9624], ["Al", 0.0916, 0.4939, 0.7534], ["O", 0.8738, 0.0258, 0.9183], ["Nb", 0.0838, 0.9125, 0.8052], ["O", 0.7899, 0.2795, 0.6787], ["O", 0.0189, 0.9998, 0.7206], ["O", 0.5984, 0.3847, 0.6739], ["O", 0.1603, 0.1288, 0.7826], ["O", 0.1738, 0.3339, 0.6203], ["Al", 0.44, 0.0298, 0.7178], ["O", 0.4408, 0.908, 0.7452], ["Nb", 0.7149, 0.3777, 0.7438], ["O", 0.4399, 0.9643, 0.8541], ["Nb", 0.4858, 0.1583, 0.9343], ["O", 0.3472, 0.6935, 0.6232], ["Nb", 0.4836, 0.6425, 0.6522], ["O", 0.3117, 0.6636, 0.9673], ["O", 0.328, 0.9533, 0.794], ["O", 0.4871, 0.3552, 0.9208], ["O", 0.7251, 0.9539, 0.7337], ["O", 0.4632, 0.0454, 0.6784], ["Nb", 0.2319, 0.267, 0.6534], ["O", 0.9976, 0.5278, 0.6218], ["O", 0.8415, 0.1607, 0.9668], ["O", 0.1617, 0.869, 0.9637], ["O", 0.018, 0.0196, 0.9647], ["O", 0.2538, 0.0876, 0.8304], ["O", 0.422, 0.3826, 0.8121], ["O", 0.5066, 0.5387, 0.6211], ["O", 0.393, 0.4166, 0.8682], ["O", 0.6744, 0.4473, 0.8575], ["O", 0.8132, 0.1413, 0.6229], ["Nb", 0.0351, 0.3519, 0.8518], ["O", 0.7197, 0.1674, 0.7757], ["Al", 0.0729, 0.595, 0.8122], ["O", 0.5054, 0.5346, 0.9625], ["O", 0.6827, 0.8488, 0.9645], ["Nb", 0.6347, 0.0668, 0.8637], ["O", 0.3271, 0.1985, 0.6242], ["O", 0.7834, 0.4802, 0.9152], ["O", 0.9872, 0.0114, 0.6233], ["O", 0.6228, 0.6713, 0.6777], ["O", 0.0592, 0.7455, 0.823], ["Al", 0.1437, 0.9696, 0.7007], ["Nb", 0.543, 0.4938, 0.8419], ["O", 0.3602, 0.4547, 0.6674], ["Nb", 0.6255, 0.2399, 0.6609], ["O", 0.5802, 0.2019, 0.7261], ["Al", 0.4026, 0.6126, 0.9453], ["O", 0.6771, 0.3347, 0.9624], ["O", 0.1577, 0.6503, 0.7752], ["O", 0.691, 0.6833, 0.914], ["O", 0.2952, 0.4766, 0.9213], ["O", 0.2838, 0.2864, 0.7293], ["O", 0.6671, 0.8364, 0.6238], ["O", 0.9219, 0.4159, 0.8105], ["Al", 0.8575, 0.4196, 0.9426], ["O", 0.0746, 0.8461, 0.769], ["Nb", 0.9981, 0.6669, 0.6505], ["Nb", 0.9837, 0.2001, 0.9377], ["O", 0.6289, 0.8528, 0.7903], ["O", 0.6023, 0.1951, 0.8991], ["O", 0.1048, 0.2664, 0.8269]]}, "structure_after_r2scan": {"lattice_angstrom": [[9.228, 5.328, 0.0], [-9.228, 5.328, 0.0], [0.0, 0.0, 46.613]], "sites_fractional": [["Si", 0.9993, 0.5001, 0.587], ["Si", 0.1689, 0.8308, 0.5873], ["Si", 0.0022, 0.0053, 0.5879], ["Si", 0.1679, 0.3345, 0.5864], ["Si", 0.3347, 0.6684, 0.587], ["Si", 0.3306, 0.1685, 0.5879], ["Si", 0.5007, 0.5038, 0.5875], ["Si", 0.6687, 0.8328, 0.588], ["Si", 0.4991, 0.9996, 0.5883], ["Si", 0.6673, 0.3306, 0.5878], ["Si", 0.8382, 0.667, 0.5885], ["Si", 0.8293, 0.1622, 0.5889], ["C", 0.1674, 0.6655, 0.5736], ["C", 0.3337, 0.0012, 0.5752], ["C", 0.1669, 0.1674, 0.5733], ["C", 0.3347, 0.5028, 0.5738], ["C", 0.5016, 0.835, 0.5747], ["C", 0.5007, 0.3346, 0.5757], ["C", 0.6702, 0.6669, 0.5749], ["C", 0.8342, 0.9997, 0.5741], ["C", 0.665, 0.1643, 0.5746], ["C", 0.8318, 0.4985, 0.5743], ["C", 0.0034, 0.8364, 0.5755], ["C", 0.9973, 0.3314, 0.5752], ["Si", 0.1668, 0.6662, 0.5335], ["Si", 0.3333, 0.0002, 0.5341], ["Si", 0.1663, 0.1662, 0.5335], ["Si", 0.3335, 0.5008, 0.5336], ["Si", 0.5005, 0.834, 0.534], ["Si", 0.5002, 0.3337, 0.5343], ["Si", 0.6676, 0.6667, 0.5341], ["Si", 0.8336, 0.0001, 0.5339], ["Si", 0.6663, 0.1657, 0.534], ["Si", 0.8325, 0.4995, 0.5339], ["Si", 0.0006, 0.8342, 0.5343], ["Si", 0.9989, 0.3324, 0.5342], ["C", 0.1667, 0.5, 0.5205], ["C", 0.3333, 0.8333, 0.5205], ["C", 0.1667, 1.0, 0.5205], ["C", 0.3333, 0.3333, 0.5205], ["C", 0.5, 0.6667, 0.5205], ["C", 0.5, 0.1667, 0.5205], ["C", 0.6667, 0.5, 0.5205], ["C", 0.8333, 0.8333, 0.5205], ["C", 0.6667, 1.0, 0.5205], ["C", 0.8333, 0.3333, 0.5205], ["C", 0.0, 0.6667, 0.5205], ["C", 0.0, 0.1667, 0.5205], ["Si", 0.1667, 0.5, 0.4799], ["Si", 0.3333, 0.8333, 0.4799], ["Si", 0.1667, 1.0, 0.4799], ["Si", 0.3333, 0.3333, 0.4799], ["Si", 0.5, 0.6667, 0.4799], ["Si", 0.5, 0.1667, 0.4799], ["Si", 0.6667, 0.5, 0.4799], ["Si", 0.8333, 0.8333, 0.4799], ["Si", 0.6667, 1.0, 0.4799], ["Si", 0.8333, 0.3333, 0.4799], ["Si", 0.0, 0.6667, 0.4799], ["Si", 0.0, 0.1667, 0.4799], ["C", 0.1667, 0.6667, 0.4663], ["C", 0.3333, 0.0, 0.4663], ["C", 0.1667, 0.1667, 0.4663], ["C", 0.3333, 0.5, 0.4663], ["C", 0.5, 0.8333, 0.4663], ["C", 0.5, 0.3333, 0.4663], ["C", 0.6667, 0.6667, 0.4663], ["C", 0.8333, 0.0, 0.4663], ["C", 0.6667, 0.1667, 0.4663], ["C", 0.8333, 0.5, 0.4663], ["C", 0.0, 0.8333, 0.4663], ["C", 0.0, 0.3333, 0.4663], ["Si", 0.1667, 0.6667, 0.4258], ["Si", 0.3333, 0.0, 0.4258], ["Si", 0.1667, 0.1667, 0.4258], ["Si", 0.3333, 0.5, 0.4258], ["Si", 0.5, 0.8333, 0.4258], ["Si", 0.5, 0.3333, 0.4258], ["Si", 0.6667, 0.6667, 0.4258], ["Si", 0.8333, 0.0, 0.4258], ["Si", 0.6667, 0.1667, 0.4258], ["Si", 0.8333, 0.5, 0.4258], ["Si", 0.0, 0.8333, 0.4258], ["Si", 0.0, 0.3333, 0.4258], ["C", 1.0, 0.5, 0.4125], ["C", 0.1667, 0.8333, 0.4125], ["C", 0.0, 0.0, 0.4125], ["C", 0.1667, 0.3333, 0.4125], ["C", 0.3333, 0.6667, 0.4125], ["C", 0.3333, 0.1667, 0.4125], ["C", 0.5, 0.5, 0.4125], ["C", 0.6667, 0.8333, 0.4125], ["C", 0.5, 1.0, 0.4125], ["C", 0.6667, 0.3333, 0.4125], ["C", 0.8333, 0.6667, 0.4125], ["C", 0.8333, 0.1667, 0.4125], ["Si", 1.0, 0.5, 0.3718], ["Si", 0.1667, 0.8333, 0.3718], ["Si", 0.0, 0.0, 0.3718], ["Si", 0.1667, 0.3333, 0.3718], ["Si", 0.3333, 0.6667, 0.3718], ["Si", 0.3333, 0.1667, 0.3718], ["Si", 0.5, 0.5, 0.3718], ["Si", 0.6667, 0.8333, 0.3718], ["Si", 0.5, 1.0, 0.3718], ["Si", 0.6667, 0.3333, 0.3718], ["Si", 0.8333, 0.6667, 0.3718], ["Si", 0.8333, 0.1667, 0.3718], ["C", 0.1667, 0.6667, 0.3583], ["C", 0.3333, 0.0, 0.3583], ["C", 0.1667, 0.1667, 0.3583], ["C", 0.3333, 0.5, 0.3583], ["C", 0.5, 0.8333, 0.3583], ["C", 0.5, 0.3333, 0.3583], ["C", 0.6667, 0.6667, 0.3583], ["C", 0.8333, 0.0, 0.3583], ["C", 0.6667, 0.1667, 0.3583], ["C", 0.8333, 0.5, 0.3583], ["C", 0.0, 0.8333, 0.3583], ["C", 0.0, 0.3333, 0.3583], ["H", 0.1667, 0.6667, 0.3354], ["H", 0.3333, 0.0, 0.3354], ["H", 0.1667, 0.1667, 0.3354], ["H", 0.3333, 0.5, 0.3354], ["H", 0.5, 0.8333, 0.3354], ["H", 0.5, 0.3333, 0.3354], ["H", 0.6667, 0.6667, 0.3354], ["H", 0.8333, 0.0, 0.3354], ["H", 0.6667, 0.1667, 0.3354], ["H", 0.8333, 0.5, 0.3354], ["H", 0.0, 0.8333, 0.3354], ["H", 0.0, 0.3333, 0.3354], ["Si", 0.9993, 0.5007, 0.0007], ["Si", 0.1627, 0.8354, 0.9986], ["Si", 0.0007, 0.9991, 0.0005], ["Si", 0.1622, 0.3301, 0.0004], ["Si", 0.3265, 0.6645, 0.0009], ["Si", 0.3349, 0.1672, 0.0011], ["Si", 0.499, 0.504, 0.9993], ["Si", 0.6693, 0.8342, 0.0002], ["Si", 0.4984, 0.0012, 0.9994], ["Si", 0.6693, 0.3326, 0.9996], ["Si", 0.8255, 0.6577, 0.9984], ["Si", 0.8349, 0.1654, 0.002], ["C", 0.1638, 0.6695, 0.0135], ["C", 0.333, 0.9995, 0.0136], ["C", 0.1679, 0.1664, 0.014], ["C", 0.3308, 0.4977, 0.0134], ["C", 0.4997, 0.8341, 0.0121], ["C", 0.5027, 0.3365, 0.012], ["C", 0.6649, 0.6664, 0.0134], ["C", 0.8343, 0.9993, 0.0141], ["C", 0.6662, 0.1656, 0.0131], ["C", 0.8313, 0.4974, 0.0139], ["C", 0.9935, 0.8283, 0.0126], ["C", 0.9995, 0.3337, 0.0144], ["Si", 0.1658, 0.6676, 0.0538], ["Si", 0.333, 0.9992, 0.0539], ["Si", 0.1669, 0.1666, 0.0542], ["Si", 0.3328, 0.4991, 0.0538], ["Si", 0.5, 0.8338, 0.0535], ["Si", 0.5009, 0.3345, 0.0535], ["Si", 0.6666, 0.6666, 0.0537], ["Si", 0.8337, 0.9994, 0.0543], ["Si", 0.6665, 0.1667, 0.0539], ["Si", 0.8328, 0.4995, 0.0539], ["Si", 0.9982, 0.8316, 0.0533], ["Si", 0.0001, 0.3336, 0.0543], ["C", 0.1667, 0.5, 0.0674], ["C", 0.3333, 0.8333, 0.0674], ["C", 0.1667, 1.0, 0.0674], ["C", 0.3333, 0.3333, 0.0674], ["C", 0.5, 0.6667, 0.0674], ["C", 0.5, 0.1667, 0.0674], ["C", 0.6667, 0.5, 0.0674], ["C", 0.8333, 0.8333, 0.0674], ["C", 0.6667, 1.0, 0.0674], ["C", 0.8333, 0.3333, 0.0674], ["C", 0.0, 0.6667, 0.0674], ["C", 0.0, 0.1667, 0.0674], ["Si", 0.1667, 0.5, 0.108], ["Si", 0.3333, 0.8333, 0.108], ["Si", 0.1667, 1.0, 0.108], ["Si", 0.3333, 0.3333, 0.108], ["Si", 0.5, 0.6667, 0.108], ["Si", 0.5, 0.1667, 0.108], ["Si", 0.6667, 0.5, 0.108], ["Si", 0.8333, 0.8333, 0.108], ["Si", 0.6667, 1.0, 0.108], ["Si", 0.8333, 0.3333, 0.108], ["Si", 0.0, 0.6667, 0.108], ["Si", 0.0, 0.1667, 0.108], ["C", 0.1667, 0.6667, 0.1216], ["C", 0.3333, 0.0, 0.1216], ["C", 0.1667, 0.1667, 0.1216], ["C", 0.3333, 0.5, 0.1216], ["C", 0.5, 0.8333, 0.1216], ["C", 0.5, 0.3333, 0.1216], ["C", 0.6667, 0.6667, 0.1216], ["C", 0.8333, 0.0, 0.1216], ["C", 0.6667, 0.1667, 0.1216], ["C", 0.8333, 0.5, 0.1216], ["C", 0.0, 0.8333, 0.1216], ["C", 0.0, 0.3333, 0.1216], ["Si", 0.1667, 0.6667, 0.1621], ["Si", 0.3333, 0.0, 0.1621], ["Si", 0.1667, 0.1667, 0.1621], ["Si", 0.3333, 0.5, 0.1621], ["Si", 0.5, 0.8333, 0.1621], ["Si", 0.5, 0.3333, 0.1621], ["Si", 0.6667, 0.6667, 0.1621], ["Si", 0.8333, 0.0, 0.1621], ["Si", 0.6667, 0.1667, 0.1621], ["Si", 0.8333, 0.5, 0.1621], ["Si", 0.0, 0.8333, 0.1621], ["Si", 0.0, 0.3333, 0.1621], ["C", 1.0, 0.5, 0.1754], ["C", 0.1667, 0.8333, 0.1754], ["C", 0.0, 0.0, 0.1754], ["C", 0.1667, 0.3333, 0.1754], ["C", 0.3333, 0.6667, 0.1754], ["C", 0.3333, 0.1667, 0.1754], ["C", 0.5, 0.5, 0.1754], ["C", 0.6667, 0.8333, 0.1754], ["C", 0.5, 1.0, 0.1754], ["C", 0.6667, 0.3333, 0.1754], ["C", 0.8333, 0.6667, 0.1754], ["C", 0.8333, 0.1667, 0.1754], ["Si", 1.0, 0.5, 0.2161], ["Si", 0.1667, 0.8333, 0.2161], ["Si", 0.0, 0.0, 0.2161], ["Si", 0.1667, 0.3333, 0.2161], ["Si", 0.3333, 0.6667, 0.2161], ["Si", 0.3333, 0.1667, 0.2161], ["Si", 0.5, 0.5, 0.2161], ["Si", 0.6667, 0.8333, 0.2161], ["Si", 0.5, 1.0, 0.2161], ["Si", 0.6667, 0.3333, 0.2161], ["Si", 0.8333, 0.6667, 0.2161], ["Si", 0.8333, 0.1667, 0.2161], ["C", 0.1667, 0.6667, 0.2296], ["C", 0.3333, 0.0, 0.2296], ["C", 0.1667, 0.1667, 0.2296], ["C", 0.3333, 0.5, 0.2296], ["C", 0.5, 0.8333, 0.2296], ["C", 0.5, 0.3333, 0.2296], ["C", 0.6667, 0.6667, 0.2296], ["C", 0.8333, 0.0, 0.2296], ["C", 0.6667, 0.1667, 0.2296], ["C", 0.8333, 0.5, 0.2296], ["C", 0.0, 0.8333, 0.2296], ["C", 0.0, 0.3333, 0.2296], ["H", 0.1667, 0.6667, 0.2525], ["H", 0.3333, 0.0, 0.2525], ["H", 0.1667, 0.1667, 0.2525], ["H", 0.3333, 0.5, 0.2525], ["H", 0.5, 0.8333, 0.2525], ["H", 0.5, 0.3333, 0.2525], ["H", 0.6667, 0.6667, 0.2525], ["H", 0.8333, 0.0, 0.2525], ["H", 0.6667, 0.1667, 0.2525], ["H", 0.8333, 0.5, 0.2525], ["H", 0.0, 0.8333, 0.2525], ["H", 0.0, 0.3333, 0.2525], ["Al", 0.2403, 0.792, 0.7606], ["O", 0.8661, 0.6703, 0.6232], ["O", 0.118, 0.2872, 0.8818], ["O", 0.181, 0.8141, 0.6227], ["O", 0.6862, 0.3377, 0.7793], ["Al", 0.6506, 0.4894, 0.6885], ["Nb", 0.3091, 0.3111, 0.9046], ["O", 0.9896, 0.4957, 0.9663], ["O", 0.0044, 0.4869, 0.6734], ["O", 0.656, 0.9266, 0.8903], ["O", 0.9222, 0.305, 0.9206], ["O", 0.8228, 0.2364, 0.8638], ["Nb", 0.1155, 0.1471, 0.7462], ["O", 0.4886, 0.7427, 0.9234], ["O", 0.9544, 0.154, 0.7203], ["O", 0.1489, 0.445, 0.7148], ["Nb", 0.3315, 0.8299, 0.6506], ["O", 0.2508, 0.9059, 0.7255], ["O", 0.5838, 0.1294, 0.8236], ["O", 0.9026, 0.3724, 0.7354], ["O", 0.6664, 0.4508, 0.7242], ["O", 0.0334, 0.2252, 0.6664], ["O", 0.6691, 0.3098, 0.623], ["O", 0.1408, 0.3147, 0.9654], ["O", 0.1493, 0.4889, 0.8377], ["Al", 0.825, 0.9902, 0.6393], ["O", 0.1449, 0.7899, 0.674], ["O", 0.3106, 0.0295, 0.9196], ["O", 0.1572, 0.1478, 0.9226], ["O", 0.8073, 0.9435, 0.6741], ["O", 0.6254, 0.6247, 0.8334], ["Al", 0.174, 0.0167, 0.9479], ["Nb", 0.615, 0.9087, 0.7615], ["Nb", 0.9879, 0.3253, 0.6933], ["O", 0.8287, 0.587, 0.6762], ["Al", 0.2316, 0.1674, 0.8126], ["O", 0.898, 0.8378, 0.8108], ["Nb", 0.6849, 0.8248, 0.9243], ["O", 0.723, 0.951, 0.8349], ["O", 0.3744, 0.7116, 0.6734], ["Al", 0.6692, 0.5132, 0.937], ["O", 0.4851, 0.9952, 0.6253], ["Al", 0.8644, 0.9715, 0.7082], ["O", 0.1171, 0.3035, 0.7655], ["O", 0.3373, 0.1603, 0.9657], ["Al", 0.7339, 0.2305, 0.8016], ["O", 0.7946, 0.62, 0.9644], ["O", 0.1863, 0.0647, 0.6748], ["Al", 0.7216, 0.8006, 0.8187], ["Al", 0.3958, 0.9891, 0.8235], ["Al", 0.7426, 0.3266, 0.8855], ["O", 0.5031, 0.0242, 0.9634], ["Al", 0.0853, 0.4333, 0.7506], ["O", 0.8716, 0.0101, 0.92], ["Nb", 0.0736, 0.8475, 0.8032], ["O", 0.762, 0.2268, 0.6791], ["O", 0.0071, 0.943, 0.7201], ["O", 0.5576, 0.3098, 0.6735], ["O", 0.1468, 0.0652, 0.781], ["O", 0.1814, 0.3343, 0.6206], ["Al", 0.4308, 0.9704, 0.7167], ["O", 0.4257, 0.84, 0.7428], ["Nb", 0.7049, 0.3193, 0.7413], ["O", 0.4361, 0.9127, 0.8534], ["Nb", 0.4864, 0.1416, 0.9347], ["O", 0.3448, 0.6829, 0.6229], ["Nb", 0.4344, 0.5745, 0.6559], ["O", 0.3097, 0.649, 0.9669], ["O", 0.3217, 0.8872, 0.7923], ["O", 0.4898, 0.3388, 0.9219], ["O", 0.7176, 0.8928, 0.7324], ["O", 0.4498, 0.9942, 0.678], ["Nb", 0.189, 0.201, 0.6496], ["O", 0.9981, 0.5133, 0.6217], ["O", 0.8427, 0.1616, 0.9668], ["O", 0.1603, 0.8611, 0.9644], ["O", 0.0193, 0.0159, 0.9655], ["O", 0.2407, 0.0168, 0.828], ["O", 0.414, 0.3091, 0.8112], ["O", 0.4966, 0.5205, 0.6226], ["O", 0.3958, 0.367, 0.867], ["O", 0.6729, 0.3884, 0.8571], ["O", 0.8065, 0.1346, 0.6236], ["Nb", 0.0329, 0.2994, 0.8492], ["O", 0.7166, 0.095, 0.776], ["Al", 0.0668, 0.5336, 0.8091], ["O", 0.4996, 0.5199, 0.9633], ["O", 0.6868, 0.8396, 0.9651], ["Nb", 0.6349, 0.0181, 0.8604], ["O", 0.3152, 0.1707, 0.623], ["O", 0.7821, 0.4517, 0.9146], ["O", 0.0008, 0.0271, 0.6237], ["O", 0.5796, 0.6032, 0.68], ["O", 0.0485, 0.68, 0.8209], ["Al", 0.138, 0.9241, 0.7002], ["Nb", 0.5407, 0.4285, 0.8399], ["O", 0.3182, 0.3883, 0.6685], ["Nb", 0.6106, 0.1898, 0.6563], ["O", 0.5728, 0.1323, 0.7289], ["Al", 0.397, 0.5919, 0.9453], ["O", 0.674, 0.3258, 0.9625], ["O", 0.15, 0.5889, 0.7725], ["O", 0.6909, 0.6602, 0.9147], ["O", 0.3056, 0.4624, 0.9187], ["O", 0.2776, 0.2199, 0.7283], ["O", 0.6784, 0.8376, 0.6227], ["O", 0.9164, 0.3531, 0.809], ["Al", 0.8562, 0.3959, 0.9427], ["O", 0.0672, 0.7825, 0.767], ["Nb", 0.9768, 0.6272, 0.6514], ["Nb", 0.9841, 0.186, 0.9384], ["O", 0.6158, 0.7854, 0.7879], ["O", 0.6019, 0.1618, 0.9011], ["O", 0.0968, 0.1989, 0.8269]]}, "definitions": "The barrier for holes is the channel's valence edge less the insulator's, and that for electrons is the insulator's conduction edge less the channel's. By our own rule, the glass's valence edge passes over one filled level for every 20 anions, which in oxides usually puts it 0.2 to 0.7 eV under the highest, and with nitrogen can put it further. Its conduction edge passes over up to as many empty levels that are spread over fewer than ten atoms.", "run_times": ["r²SCAN and HSE06 on the channel's crystal (8 atoms): 8 s on 16 vCPUs (Intel Xeon).", "melt, quench and vibrations of the glass with PET-MAD, 6 runs (108 atoms): 1,263 to 2,820 s each on 4 vCPUs (AMD EPYC, Intel Xeon).", "r²SCAN relaxation of the glass in the DFT code, 6 runs (108 atoms): 169 to 514 s each on 16 vCPUs (AMD EPYC, Intel Xeon).", "levels of the glass in the DFT code, once with HSE06 and twice with dielectric-dependent PBE0, 6 runs (108 atoms): 266 to 486 s each on 16 vCPUs (AMD EPYC, Intel Xeon).", "melt and quench of the insulator on the channel with PET-MAD, 10 runs (282 atoms): 1,141 to 1,993 s each on 16 vCPUs (AMD EPYC).", "r²SCAN relaxation of the stack in the DFT code, 10 runs (378 atoms): 244 to 596 s each on 16 vCPUs (AMD EPYC, Intel Xeon)."]}